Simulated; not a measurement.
{"title": "On bare anatase TiO₂(101), one Ti atom takes 2 CH₃COO", "sort": "removal by an acid", "process": "A model of a step in thermal atomic layer etching. Materials and reagents are varied systematically, so this pair needn't be a known or workable etch.", "surface": "bare anatase TiO₂(101). The reacting atom is one of the top Ti atoms, chosen for its low coordination. It starts with 5 O as neighbours.", "notation": "Each energy is that of its equation's right side less the left, so it's negative where energy is released. What isn't in square brackets is a gas.", "series": [{"series": "On oxides, a metal atom takes 2 CH₃COO", "what_changes": "the surface", "here": "bare anatase TiO₂(101)"}, {"series": "On bare anatase TiO₂(101), one Ti atom takes 2 of an anionic ligand", "what_changes": "the ligand", "here": "CH₃COO"}, {"series": "On bare anatase TiO₂(101), one Ti atom takes one CH₃COO after another", "what_changes": "their number", "here": 2}], "method": {"slab": "The slab was cut from the bulk crystal, with 4 corrugated layers, of which the lowest is held. Its back is bare and relaxed. For this record DFT relaxed all but the 48 held atoms of the slab's 192 (Ti₆₄O₁₂₈), in a periodic cell of 12.73 by 12.73 Å at 107° (1.55 nm²) that is 32.5 Å high.", "dft": "Plane-wave PAW DFT in our DFT code, with a cutoff of 570 eV (around which the plane waves fade out), the Γ point alone, Gaussian smearing of 0.02 eV and a dipole correction. Each gas is one molecule in a box, at the same cutoff. Structures were converged on r²SCAN+rVV10's own forces, to 0.03 eV/Å unless a doubt says otherwise, by our optimiser, in which a learned potential only chooses the next point. Each energy is then a single point with a search for lower electronic states, magnetic ones included. The values in HSE06-D3(BJ), rev-vdW-DF2, RPBE and ωB97M-V are such single points on r²SCAN+rVV10's structures, and not those methods' own minima or saddles. RPBE has no dispersion term, so can put a state that dispersion binds, as it does a large adsorbed molecule, far too high.", "search": "Each changed surface was searched with the potential PET-MAD-S 1.6, learned from r²SCAN without spin, with D3(BJ) added, in 432 to 624 relaxations from random starts, short hot dynamics, ligands placed anew, hops of anions and hops of protons. Only forms in which every ligand is whole and bonded to the reacting atom, and no other metal atom has moved by over 1.6 Å, were counted. Those counts include a deeper search, from new starts and with more moves of anions, for the surface with 1 CH₃COO on its Ti atom and 1 H on its O atoms and the surface with 2 CH₃COO on its Ti atom and 2 H on its O atoms. More starts were then made from these states' forms and their relatives' (with other ligands, or more or fewer, on this slab or a like one), and most were first relaxed and ranked with a second learned potential. Such a start led DFT to the given form of [the surface with 2 CH₃COO on its Ti atom and 2 H on its O atoms]. This record's counts and times leave out that ranking, and the starts that weren't kept. Molecules' shapes and spins were searched with the learned potential OrbMol-v2. DFT relaxed the lowest one or few of each, and its own lowest is given. A lower form may exist."}, "known_errors": ["This sort missed our check against whether acetylacetone etches oxide powders continuously, a little or not at all, which tests only an order. Over 9 cases, the energy of an atom's whole removal from one flat face in r²SCAN+rVV10 put 7 of 20 like pairs (35%) in the measured order, where the mark was 75% and chance gives 50%. So these energies alone don't tell which oxides an acid etches. No other acid was tested. Split afterwards, 4 of 6 pairs of one valence were right, but only 3 of the other 14. The likely reason is that these energies lack the entropy of the gas that is used up, and so favour a metal that takes more ligands.", "A search with twice the effort and another seed led DFT to a form of one of the changed surfaces over 0.1 eV lower in 11 of 46 repeated cases (by up to 1.33 eV). Those repeats were made without any deeper search. On halides, slabs with 1.5 to 2.1 times the atoms changed 12 cases' energies by 0.076 eV on average (2.1% of their mean size), and by at most 0.22. VASP, on the same structures and where it found the same total moments, changed 26 cases' energies by 0.035 eV on average (1.3% of their mean size), and by at most 0.18. A finer k-mesh changed 24 cases' energies by 0.007 eV on average (0.2% of their mean size), and by at most 0.08.", "With two or more ligands on the atom, one search alone can miss a far lower form. ", "Molecules and crystals passed our check of the changes between like cases, against measured or tabulated enthalpies, which include the vibrations that these energies lack. r²SCAN+rVV10's mean errors, with their shares of the enthalpies' mean size, were 0.17 eV (5%) for 19 sublimations of halides, 0.10 eV (9%) for 13 gaseous dimers and adducts, 0.31 eV (33%) for 9 gas reactions that each exchange two to four F for Cl (half of it from InF₃ alone) and 0.33 eV (35%) for 4 reactions that form gaseous acetylacetonates. In the first two groups its values mostly lie above the enthalpies. On r²SCAN+rVV10's structures the four shares were 4, 8, 50 and 52% in HSE06-D3(BJ); 11, 10, 39 and 46% in rev-vdW-DF2; 43, 42, 41 and 53% in RPBE; 4, 5, 35 and 24% in ωB97M-V.", "Energies are electronic ones, extrapolated to no smearing, with no zero-point, thermal or entropy terms and no spin–orbit coupling. They hold for this slab and coverage, and the slab's size wasn't varied for this case.", "These are differences between minima. No barrier was calculated, nor any decomposition of the ligands, and each gas is the one written molecule, though some would condense or form larger ones."], "values": [{"quantity": "energy to take up the last ligand from its acid", "definition": "[the surface with 1 CH₃COO on its Ti atom and 1 H on its O atoms] + CH₃COOH → [the surface with 2 CH₃COO on its Ti atom and 2 H on its O atoms]", "eV": {"r²SCAN+rVV10": -1.48, "HSE06-D3(BJ)": -1.35, "rev-vdW-DF2": -1.25, "RPBE": -0.24, "ωB97M-V": -1.43}, "agreement": "The 4 methods with dispersion agree on the sign, and span 0.23 eV, or 16% of r²SCAN+rVV10's value. RPBE, without dispersion, has the same sign as r²SCAN+rVV10."}], "notes": ["With 2 CH₃COO, 1 of the surface's own O has changed site. That state's energy includes this, on which the methods can differ much."], "states": {"about": "All of these are r²SCAN+rVV10's, unless a key names another method. An atom's number is its place in the cell, and a bonded neighbour is any atom within about 1.3 times the sum of the covalent radii. A slab's gap and edges are those of the whole thin slab at its k-points, surface states and underside included, so they aren't the material's own. The dipole is the whole cell's, and is positive where its positive end is on top. Numbers differ from state to state. Positions are those of the reacting atom, its ligands and their bonded neighbours, or of the atoms around a vacancy, with the vacuum along +z.", "each": [{"state": "the starting surface", "formula": "Ti₆₄O₁₂₈", "bonded_neighbours_Å": {"Ti181": "O149 1.77, O189 1.82, O173 1.97, O175 1.97, O164 2.03"}, "bonds_that_tie_it_to_the_surface_Å": {"Ti181": [1.77, 1.82, 1.97, 1.97, 2.03]}, "bader_charges_e": {"Ti181": 2.29}, "gap_eV": {"r²SCAN+rVV10": 2.84, "HSE06-D3(BJ)": 3.98}, "band_edges_from_the_vacuum_eV": {"r²SCAN+rVV10": {"highest_filled": -7.83, "lowest_empty": -4.99}, "HSE06-D3(BJ)": {"highest_filled": -8.55, "lowest_empty": -4.58}}, "dipole_e_Å": 0.01, "positions_Å": "O149 4.03 8.75 16.42; O164 6.37 7.03 17.39; O173 4.08 6.37 18.14; O175 6.32 9.41 18.14; Ti181 4.79 8.19 17.92; O189 3.51 9.14 18.80"}, {"state": "the surface with 1 CH₃COO on its Ti atom and 1 H on its O atoms", "formula": "Ti₆₄C₂H₄O₁₃₀", "other_starts_relaxed_by_dft_lie_higher_by_eV": [0.0, 0.1, 0.54], "bonded_neighbours_Å": {"Ti181": "O189 1.82, O149 1.91, O173 1.97, O175 1.98, O196 2.03, O164 2.12", "H200": "O186 0.97"}, "bonds_that_tie_it_to_the_surface_Å": {"Ti181": [1.82, 1.91, 1.97, 1.98, 2.12]}, "ligands'_bonds_to_metal_atoms_Å": ["CH₃COO: O193–Ti179 2.05, O196–Ti181 2.03"], "rise_from_its_starting_place_Å": 0.22, "bader_charges_e": {"Ti181": 2.35, "O193": -1.25, "O196": -1.24, "sum over the ligands": -0.64}, "gap_eV": {"r²SCAN+rVV10": 2.84, "HSE06-D3(BJ)": 3.98}, "dipole_e_Å": 0.36}, {"state": "the surface with 2 CH₃COO on its Ti atom and 2 H on its O atoms", "formula": "Ti₆₄C₄H₈O₁₃₂", "other_starts_relaxed_by_dft_lie_higher_by_eV": [0.33, 0.59, 0.6, 0.7, 0.95], "bonded_neighbours_Å": {"Ti181": "O164 1.86, O149 1.87, O175 1.90, O195 1.99, O173 1.99, O202 2.42", "H193": "O189 0.97", "H194": "O189 0.97"}, "bonds_that_tie_it_to_the_surface_Å": {"Ti181": [1.86, 1.87, 1.9, 1.99]}, "ligands'_bonds_to_metal_atoms_Å": ["CH₃COO: O195–Ti181 1.99, O198–Ti183 2.09", "CH₃COO: O202–Ti157 2.07, O202–Ti181 2.42, O205–Ti182 2.15"], "rise_from_its_starting_place_Å": 0.09, "bader_charges_e": {"Ti181": 2.34, "O195": -1.24, "O198": -1.24, "O202": -1.27, "O205": -1.25, "sum over the ligands": -1.31}, "gap_eV": {"r²SCAN+rVV10": 2.81, "HSE06-D3(BJ)": 3.96}, "band_edges_from_the_vacuum_eV": {"r²SCAN+rVV10": {"highest_filled": -7.06, "lowest_empty": -4.25}, "HSE06-D3(BJ)": {"highest_filled": -7.81, "lowest_empty": -3.85}}, "dipole_e_Å": 0.61, "positions_Å": "O149 3.83 8.85 16.60; Ti157 2.32 9.98 17.17; O164 6.24 7.12 17.37; O173 4.01 6.43 18.14; O175 6.19 9.54 17.60; Ti181 4.88 8.22 18.01; Ti182 -0.49 9.70 18.16; Ti183 6.97 11.27 18.11; O189 3.48 4.51 20.00; H193 4.43 4.67 19.91; H194 3.40 3.55 20.05; O195 5.48 8.57 19.87; C196 6.47 9.21 20.40; C197 7.00 8.65 21.68; O198 7.02 10.23 19.92; H199 7.68 7.85 21.40; H200 6.19 8.22 22.28; H201 7.55 9.41 22.23; O202 2.85 9.11 18.97; C203 1.98 8.84 19.90; C204 2.49 8.16 21.12; O205 0.77 9.14 19.81; H206 2.85 7.17 20.83; H207 3.34 8.71 21.52; H208 1.70 8.06 21.86"}, {"state": "CH₃COOH", "formula": "C₂H₄O₂", "bonded_neighbours_Å": {"H1": "O2 0.97"}, "bader_charges_e": {"H1": 0.59, "O5": -1.23}}]}, "run_times": ["r²SCAN+rVV10 relaxation in our DFT code, with the learned potential PET-MAD choosing the steps, 12 runs (192 to 208 atoms): 122 to 404 s each on 16 vCPUs (AMD EPYC, AMD EPYC 9755, Intel Xeon).", "r²SCAN+rVV10 single point in our DFT code, with a search for lower electronic states, 12 runs (192 to 208 atoms): 234 to 919 s each on 16 vCPUs (AMD EPYC, AMD EPYC 9755, Intel Xeon, Intel Xeon 6975P-C, Intel Xeon Platinum 8259CL, Intel Xeon Platinum 8488C).", "search for low forms with the learned potential PET-MAD and D3(BJ), 6 runs (195 to 208 atoms): 2,716 to 9,593 s each on 16 vCPUs (AMD EPYC, Intel Xeon).", "search for low forms with the learned potential PET-MAD and D3(BJ) (192 atoms): 4,160 s on 32 vCPUs (AMD EPYC).", "rev-vdW-DF2 single point in our DFT code, with a search for lower electronic states, 3 runs (192 to 208 atoms): 115 to 234 s each on 16 vCPUs (AMD EPYC, AMD EPYC 9755).", "RPBE single point in our DFT code, with a search for lower electronic states, 3 runs (192 to 208 atoms): 99 to 228 s each on 16 vCPUs (AMD EPYC, AMD EPYC 9755, Intel Xeon).", "HSE06-D3(BJ) single point in our DFT code, with a search for lower electronic states (192 atoms): 30 s on one H200.", "ωB97M-V single point in our DFT code, with a search for lower electronic states (192 atoms): 55 s on one H200.", "HSE06-D3(BJ) single point in our DFT code, with a search for lower electronic states (200 atoms): 1,401 s on 16 vCPUs (Intel Xeon 6975P-C).", "a run of our DFT code that needed more memory (200 atoms): 1,647 s on 16 vCPUs (Intel Xeon).", "ωB97M-V single point in our DFT code, with a search for lower electronic states (200 atoms): 2,140 s on 32 vCPUs (AMD EPYC).", "HSE06-D3(BJ) single point in our DFT code, with a search for lower electronic states (208 atoms): 31 s on one H100.", "ωB97M-V single point in our DFT code, with a search for lower electronic states (208 atoms): 89 s on one H100.", "search for a molecule's low forms with the learned potential OrbMol-v2 (8 atoms): 14 s on 8 vCPUs (Intel Xeon).", "r²SCAN+rVV10 relaxation of a molecule in our DFT code, with the learned potential OrbMol-v2 choosing the steps (8 atoms): 18 s on 16 vCPUs (AMD EPYC).", "r²SCAN+rVV10 single point of a molecule in our DFT code, with a search for lower electronic states (8 atoms): 40 s on 8 vCPUs (AMD EPYC).", "rev-vdW-DF2 single point of a molecule in our DFT code, with a search for lower electronic states (8 atoms): 25 s on 8 vCPUs (AMD EPYC).", "RPBE single point of a molecule in our DFT code, with a search for lower electronic states (8 atoms): 12 s on 8 vCPUs (AMD EPYC).", "HSE06-D3(BJ) single point of a molecule in our DFT code, with a search for lower electronic states (8 atoms): 28 s on 8 vCPUs (AMD EPYC).", "ωB97M-V single point of a molecule in our DFT code, with a search for lower electronic states (8 atoms): 117 s on 8 vCPUs (AMD EPYC)."]}